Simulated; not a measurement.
{"formula": "Cs3As2F9", "space_group": "P-3m1", "property": "electric field gradients and quadrupole couplings", "method": {"name": "r²SCAN", "program": "dft", "known_error": "In our tests on 74 crystals, 83 quadrupole couplings of various elements lay typically 10% from the measured ones, and within 25% four times in five, though small ones can be far off."}, "notes": ["The gradients are for atoms at rest. Vzz is the tensor's principal value of largest size. A coupling is the size of eQVzz/h, for the isotope's tabulated quadrupole moment Q (Stone, IAEA, INDC(NDS)-0833, 2021). A site's number counts its element's sites in the structure's order.", "The remaining notes are on the crystal's structure and ground state.", "The gap of a halide in r²SCAN is typically 25 to 35% too narrow, by our tests."], "structure": {"cell": {"a": 6.69, "c": 7.683}, "sites": [["Cs", "1a", 0, 0, 0], ["Cs", "2d", "1/3", "2/3", 0.3247], ["As", "2d", "1/3", "2/3", 0.8372], ["F", "3e", 0.5, 0, 0], ["F", "6i", 0.2045, 0.7955, 0.6949]], "relaxed_in": "r²SCAN", "starting_structure": "a calculated one from the Alexandria database"}, "values": {"sites": {"Cs1": {"Vzz_1e21_V_per_m2": 3.7, "asymmetry": 0.0, "isotope": "133Cs", "quadrupole_coupling_size_MHz": 0.307, "highest_NQR_line_MHz": 0.066}, "Cs2": {"Vzz_1e21_V_per_m2": -5.5, "asymmetry": 0.0, "isotope": "133Cs", "quadrupole_coupling_size_MHz": 0.457, "highest_NQR_line_MHz": 0.098}, "As": {"Vzz_1e21_V_per_m2": -14.2, "asymmetry": 0.0, "Vzz_axis": "along c", "isotope": "75As", "quadrupole_coupling_size_MHz": 107, "highest_NQR_line_MHz": 53.3}, "F1": {"Vzz_1e21_V_per_m2": 5.83, "asymmetry": 0.16}, "F2": {"Vzz_1e21_V_per_m2": 12.3, "asymmetry": 0.03}}}, "ground_state": {"method": "r²SCAN", "program": "dft", "energy_above_hull_meV_per_atom": 38, "magnetic_order": "none"}, "notes_on_the_results": {"notes": ["By Löwdin's projections, As's p orbital along the axis of Vzz holds 0.64 electrons, and the two across it 0.51 each on average. These counts move charge from anions to cations, so they compare only between sites with like neighbours, and to about 0.03 electron. In our tests an imbalance of under 0.2 electron followed the gradient poorly."]}, "run_times": {"this_property": ["r²SCAN single point with electric field gradients (14 atoms, 144 k-points): 30 s on 4 vCPUs (Intel Xeon).", "r²SCAN single point (14 atoms, 144 k-points): 20 s on 4 vCPUs (Intel Xeon).", "Together these used 3.3 vCPU-minutes."]}}